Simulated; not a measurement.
{"film": "amorphous In–Ga–Sn oxide (In:Ga:Sn = 4:1:1)", "defect": "one added H", "series": "Added H atoms in amorphous In–Ga–Sn oxide (In:Ga:Sn = 4:1:1), from site to site", "method": "Plane-wave PAW DFT in our DFT code, at the one k-point (¼, ¼, ¼) and at the film's own fixed lattice. r²SCAN found the structures, with the middle of a smooth cutoff at 330 eV in the searches and then at 540 eV. HSE06, DD-PBE0 and HISS are single points at those structures, at 510 eV. DD-PBE0 has 1/ε∞ = 0.254 of exact exchange, by the film's calculated ε∞, and HISS is a double range-separated hybrid. An even number of electrons was relaxed without spin, and then tested for a lower magnetic state in r²SCAN, but in the hybrids only at saddles with a narrow gap. \"HSE06, relaxed\" is no single point, but has each structure converged again in HSE06. At each charge DFT relaxed starting structures about the site, and for a full shell that stayed there a learned potential proposed more. The lowest form at the site was taken, which needn't be the lowest in the cell. Where hops were searched, it then settled, step by step, into any lower minimum that it reaches with its electrons kept, either over less than 0.2 eV or, if that minimum is no hop away, by a way no higher than its lowest hop. Values are for the settled form unless they say otherwise. H was searched throughout one sphere, of radius 3.5 Å about an O, so its forms lie at different places. At +1 it's a hydroxyl. At −1 it was searched as H⁻ on metal, and separately as a hydroxyl beside two electrons that metals trap within 4.2 Å of the H, and a level takes the lower of those in each method unless it says otherwise. That second search mostly began by drawing two metals together as the O between them made way, or by making room for a lone pair on any Sn, Sb or Ge. It had no learned potential, hops or settling, so how fast its form arises is unknown, and charge 0 wasn't started from it. A hop moves an O or H by over 1.5 Å to another site, or changes what an H is bonded to. It keeps any trapped electrons at every minimum and saddle on its way, and in r²SCAN has a barrier back of at least 0.15 eV. Its barrier is r²SCAN's highest saddle over the start, with no zero-point energy or correction for images. Where it has several, those within 0.1 eV of that one were tested too, and some lower ones, as where its prefactor is large. Its rate adds the waiting time over any of them that lengthens the wait by a quarter or more in some method. An untested one may still be the slowest. A rate is along that one way, and counts no time in any minimum but the start. A hop's end may fall further. A single hop may be undone, so these aren't the activation energies of diffusion. Climbing-image nudged elastic bands (NEBs) ran towards the likeliest neighbouring minima. A saddle was sought at each hump, and any that converged was relaxed down both sides, until saddles, or NEBs with no hump, joined the two ends, or a few rounds had run. The lowest hops found are given, with each sort of end in turn. Rates are from harmonic transition-state theory with quantum modes and no thermal expansion, times Skodje and Truhlar's tunnelling factor for a parabolic barrier. A prefactor is one saddle's rate divided by exp(−barrier/kT), so it includes the zero-point energy, which the barrier leaves out. Every method's rate has r²SCAN's prefactor, in which any other mode within 15 cm⁻¹ of zero counts as 15. The modes are the whole cell's, at the lower cutoff. Structures and charges are r²SCAN's. A metal counts as bonded to O and to H within 2.65 and 2.45 Å for In, 2.35 and 2.2 Å for Ga and 2.6 and 2.35 Å for Sn. A bond to O is broken or made if it passes that by 0.15 Å on both sides. Coordinates are in Å from the O, the vacant site, the H or the middle of two H.", "film's_making": "The film is modelled by 6 cubic and periodic cells of 155 atoms, with no surface and no hydrogen of their own. They're fully oxidised (In at +3, Ga at +3, Sn at +4), so no cation dopes them, and they have no carriers. A learned potential cooled each from a melt, at 30 K/ps from 1,900 to 700 K, at no pressure. Its cations began mixed at random, and cells so small can't show whether they would separate. r²SCAN relaxed the cells to zero pressure, though a cube keeps a shear stress, mostly of 1 to 2 GPa, and aged them: it put a vacancy (neutral, and +2) or a proton at each O, or a hydride beside each metal atom, relaxed, undid that and relaxed again, and kept forms that were over 0.04 eV lower with no O–O or metal–metal bond. A wider search can still find lower ones. A sputtered or ALD film isn't made so, and its structure may differ.", "known_errors": "A random sample of defects was repeated, across some tens of amorphous oxides of In or Sn with various other cations. At the same structures, 55 r²SCAN barriers differed in VASP by 0.04 eV (root mean square; 5% of their mean). Against the RPA at the same structures, 227 barriers differed by 14% of their mean in r²SCAN, 8% in HSE06, 7% in DD-PBE0 and 18% in HISS (root mean squares). On average r²SCAN's were 7% lower, and HISS's 7% higher. The following tests are of the same methods in amorphous In–Ga–Zn oxides, and not in this film. At 34 sites r²SCAN's search was repeated with twice the effort and another seed. Of their 50 lowest barriers, 37 stayed within 0.05 eV. The rest moved by a median of 24%, and three several-fold, mostly as the defect began in another form. At the full cutoff and with opposite finite differences, 12 hops' r²SCAN prefactors moved by 0.08 of a decade (root mean square; 20%), but the harmonic approximation itself wasn't tested. Converged again in cells eight times as large, in r²SCAN at the lower cutoff, 61 barriers moved by 0.10 eV (root mean square; 12% of their mean), and most where the defect rearranges the film widely. Nine more had saddles whose filled level lay over r²SCAN's conduction edge or within 0.3 eV of it, and at least four of those ionised. Even with their electrons kept at the defect, the nine fell by 25% on average (17% in HSE06 at those structures), and two by over 75%. ", "lab_check": "Nothing that this method gives for defects in this film has been checked against measurements. Against six measured amorphous oxides with Sn or Mg, HSE06's gaps were on average 31% too narrow, and HISS's and DD-PBE0's 12 and 15% off (root mean squares). What follows is of the same method in oxides of In, Ga and Zn alone. We found no measurement of single hops in a film, or of H⁻'s, so only H⁺'s long-range diffusion was tested. For H⁺ in crystalline In₂O₃, HSE06's diffusivity at 450 °C was 6 times the measured one, within our bar of 30 times, but its activation energy was 44% (0.21 eV) too high, which misses our bar of 25%. In amorphous InGaZnO₄, HSE06's diffusivity (a geometric mean of eight cells) was off from four measured ones by a factor of 12 (from the logarithms' root mean square), within the bar of 30, being about 12 times too low at 100 °C and 19 times too high at 400. Its activation energy was 54% (0.44 eV) over the slope through those four, which misses the bar of 25%, and the other methods' were 46 to 68% over. The search was widened after the first comparison, in which HSE06 had a factor of 14 and 61%. The four are from one study, by way of a later paper's figure, of films rich in H whose ratio we took to be 1:1:1, and don't lie on one line: deuterium's slope up to 200 °C is 0.89 eV, and H's from 300 °C is 1.29. In crystalline ZnO, where we set no bar as measured slopes disagree, HSE06's diffusivity at 300 °C was about 85 times two measured ones, which traps may lower. Models of films' anneals and transistors' drift that were built on like calculations have missed their tests against measurements.", "cell": {"atoms": "In40 Ga10 Sn10 O95", "side_Å": 12.67, "film's_density_g/cm³": 6.61}, "site": "cell 4, site 88, an O that was chosen at random, apart from its cell's others", "charges": [{"charge": "+1", "start": {"hydrogen_is": "a hydroxyl", "hydrogen": [{"nearest_O_Å": 1.003, "next_O_Å": 1.63, "between_those_O_Å": 2.62, "nearest_O's_metals": "Ga at 1.83 Å (4 O), In at 2.13 Å (5 O)", "Bader_charge_e": 0.64}]}, "search": "30 relaxations at neighbouring places, 60 NEBs and 77 saddles", "hops": [{"hop": "the proton moves to another O", "saddles_on_the_way": 3, "at_the_highest": "a rearrangement on the way", "H_moves_Å": [3.2], "film's_change": {"furthest_move": "In by 2.32 Å", "move_over_0.5_Å": "2 In", "bonds_broken": "4 In–O", "bonds_made": "5 In–O"}, "saddle": {"its_unstable_mode_moves_most": "In", "hydrogen": [{"nearest_O_Å": 0.98, "next_O_Å": 1.98, "between_those_O_Å": 2.93, "nearest_O's_metals": "Ga at 1.85 Å (4 O), In at 2.20 Å (5 O)", "Bader_charge_e": 0.6}], "atoms_within_3.5_Å_of_the_moving_H_xyz": "H 0.00 0.00 0.00; O -0.23 -0.27 -0.91; O 0.57 1.10 1.54; Ga -2.03 0.12 -1.14; O -2.67 -0.09 0.59; In 1.93 1.87 -0.58; In 1.29 -1.26 -2.15; In -0.18 -0.23 3.03; O 2.80 0.10 -1.34; O 2.56 -1.00 1.45; O 1.52 -2.68 -0.68; O 0.75 2.26 -2.10; O -2.31 1.95 -1.23; In 1.43 -2.85 1.38", "imaginary_wavenumber_cm⁻¹": 63}, "end": {"hydrogen_is": "a hydroxyl", "hydrogen": [{"nearest_O_Å": 0.983, "next_O_Å": 1.98, "between_those_O_Å": 2.63, "nearest_O's_metals": "Sn at 2.16 Å (6 O), In at 2.22 Å (5 O), In at 2.25 Å (6 O)", "Bader_charge_e": 0.61}]}, "end_over_the_start_eV": {"r²SCAN": 0.88, "HSE06": 0.81, "DD-PBE0": 0.82, "HISS": 0.76, "HSE06, relaxed": 0.81}, "barrier_eV": {"r²SCAN": 1.15, "HSE06": 1.12, "DD-PBE0": 1.13, "HISS": 1.15, "HSE06, relaxed": 1.09}, "barrier's_range_across_methods": {"eV": 0.06, "percent_of_their_mean": 5}, "zero-point_change_eV": 0.01, "rates": {"100 °C": {"prefactor_THz": 7.4, "log10_of_the_rate_per_second": {"r²SCAN": -2.6, "HSE06": -2.3, "DD-PBE0": -2.4, "HISS": -2.7, "HSE06, relaxed": -1.9}, "range_in_decades": 0.7, "H's_rate_over_D's": 0.9}, "250 °C": {"prefactor_THz": 9.0, "log10_of_the_rate_per_second": {"r²SCAN": 1.9, "HSE06": 2.1, "DD-PBE0": 2.1, "HISS": 1.9, "HSE06, relaxed": 2.4}, "range_in_decades": 0.5, "H's_rate_over_D's": 0.9}, "400 °C": {"prefactor_THz": 10.0, "log10_of_the_rate_per_second": {"r²SCAN": 4.4, "HSE06": 4.6, "DD-PBE0": 4.5, "HISS": 4.4, "HSE06, relaxed": 4.8}, "range_in_decades": 0.4, "H's_rate_over_D's": 0.9}}}, {"hop": "the proton moves to another O", "saddles_on_the_way": 3, "H_moves_Å": [2.89], "film's_change": {"furthest_move": "In by 2.41 Å", "move_over_0.5_Å": "2 In and 3 O", "bonds_broken": "5 In–O", "bonds_made": "4 In–O"}, "saddle": {"its_unstable_mode_moves_most": "H", "hydrogen": [{"nearest_O_Å": 1.203, "next_O_Å": 1.25, "between_those_O_Å": 2.41, "nearest_O's_metals": "Ga at 1.85 Å (4 O), In at 2.29 Å (5 O), In at 2.31 Å (5 O)", "Bader_charge_e": 0.61}], "atoms_within_3.5_Å_of_the_moving_H_xyz": "H 0.00 0.00 0.00; O 0.04 -0.38 -1.14; O 0.28 0.71 0.99; In 1.77 1.05 -0.71; Ga -1.76 -0.08 -1.45; O -2.53 -0.33 0.24; In 0.07 -0.42 2.76; O 2.66 -0.90 0.90; O -2.04 1.76 -1.49; In -0.21 2.80 1.55; In 1.45 -1.53 -2.57; O 1.19 2.29 -2.21; O 1.69 -2.84 -0.99; O 2.55 2.27 0.74", "imaginary_wavenumber_cm⁻¹": 1004}, "end": {"hydrogen_is": "a hydroxyl", "hydrogen": [{"nearest_O_Å": 1.001, "next_O_Å": 1.71, "between_those_O_Å": 2.71, "nearest_O's_metals": "In at 2.14 Å (5 O), In at 2.26 Å (6 O), In at 2.31 Å (6 O)", "Bader_charge_e": 0.61}]}, "end_over_the_start_eV": {"r²SCAN": 0.51, "HSE06": 0.48, "DD-PBE0": 0.48, "HISS": 0.46, "HSE06, relaxed": 0.45}, "barrier_eV": {"r²SCAN": 1.21, "HSE06": 1.14, "DD-PBE0": 1.15, "HISS": 1.15, "HSE06, relaxed": 1.11}, "barrier's_range_across_methods": {"eV": 0.1, "percent_of_their_mean": 9}, "zero-point_change_eV": -0.09, "other_saddles_that_slow_it": [{"over_r²SCAN's_highest_eV": {"r²SCAN": -0.07, "HSE06": -0.02, "DD-PBE0": -0.02, "HISS": 0.01}, "imaginary_wavenumber_cm⁻¹": 63, "zero-point_change_eV": 0.01, "prefactor_THz": {"100 °C": 7.4, "250 °C": 9.0, "400 °C": 10.0}}], "rates": {"100 °C": {"prefactor_THz": 1300.0, "log10_of_the_rate_per_second": {"r²SCAN": -2.6, "HSE06": -2.3, "DD-PBE0": -2.4, "HISS": -2.7, "HSE06, relaxed": -1.9}, "range_in_decades": 0.9, "H's_rate_over_D's": 1.1}, "250 °C": {"prefactor_THz": 430.0, "log10_of_the_rate_per_second": {"r²SCAN": 1.9, "HSE06": 2.1, "DD-PBE0": 2.0, "HISS": 1.8, "HSE06, relaxed": 2.4}, "range_in_decades": 0.6, "H's_rate_over_D's": 1.1}, "400 °C": {"prefactor_THz": 250.0, "log10_of_the_rate_per_second": {"r²SCAN": 4.4, "HSE06": 4.6, "DD-PBE0": 4.5, "HISS": 4.3, "HSE06, relaxed": 4.8}, "range_in_decades": 0.5, "H's_rate_over_D's": 1.1}}, "notes": ["Its rates, and H's over D's (in r²SCAN), count the other saddle given too, while the barrier and the prefactor beside them are those of r²SCAN's highest alone. A height over it is from single points at both saddles, as the search left them, with spin tested only at a narrow gap. Relaxed HSE06 takes HSE06's."]}, {"hop": "the proton moves to another O", "saddles_on_the_way": 1, "H_moves_Å": [0.75], "film's_change": {"furthest_move": "In by 2.57 Å", "move_over_0.5_Å": "2 In", "bonds_broken": "5 In–O", "bonds_made": "5 In–O"}, "saddle": {"its_unstable_mode_moves_most": "In", "hydrogen": [{"nearest_O_Å": 1.009, "next_O_Å": 1.55, "between_those_O_Å": 2.54, "nearest_O's_metals": "Ga at 1.84 Å (4 O), In at 2.15 Å (5 O)", "Bader_charge_e": 0.62}], "atoms_within_3.5_Å_of_the_moving_H_xyz": "H 0.00 0.00 0.00; O -0.28 -0.90 0.35; O 0.72 1.34 -0.29; Ga -2.10 -0.77 0.56; In 1.99 0.94 1.19; In 1.21 -2.22 -0.48; O -2.38 1.07 0.51; In -1.05 2.65 -0.09; O 2.76 -0.84 0.36; Sn 1.20 1.62 -2.30; O 0.70 -0.30 -2.97; O -0.46 -2.60 -1.79; O -0.72 2.32 -2.11; O 0.61 0.26 3.39; O -0.18 2.98 1.76", "imaginary_wavenumber_cm⁻¹": 78}, "end": {"hydrogen_is": "a hydroxyl", "hydrogen": [{"nearest_O_Å": 0.984, "next_O_Å": 1.79, "between_those_O_Å": 2.6, "nearest_O's_metals": "Sn at 2.18 Å (6 O), In at 2.28 Å (6 O), In at 2.32 Å (5 O)", "Bader_charge_e": 0.58}]}, "end_over_the_start_eV": {"r²SCAN": 0.46, "HSE06": 0.32, "DD-PBE0": 0.32, "HISS": 0.17, "HSE06, relaxed": 0.34}, "barrier_eV": {"r²SCAN": 1.22, "HSE06": 1.15, "DD-PBE0": 1.16, "HISS": 1.13, "HSE06, relaxed": 1.14}, "barrier's_range_across_methods": {"eV": 0.1, "percent_of_their_mean": 8}, "zero-point_change_eV": 0.03, "rates": {"100 °C": {"prefactor_THz": 2.2, "log10_of_the_rate_per_second": {"r²SCAN": -4.2, "HSE06": -3.2, "DD-PBE0": -3.3, "HISS": -2.9, "HSE06, relaxed": -3.1}, "range_in_decades": 1.3, "H's_rate_over_D's": 1.0}, "250 °C": {"prefactor_THz": 2.6, "log10_of_the_rate_per_second": {"r²SCAN": 0.6, "HSE06": 1.3, "DD-PBE0": 1.3, "HISS": 1.6, "HSE06, relaxed": 1.4}, "range_in_decades": 0.9, "H's_rate_over_D's": 1.0}, "400 °C": {"prefactor_THz": 2.8, "log10_of_the_rate_per_second": {"r²SCAN": 3.3, "HSE06": 3.8, "DD-PBE0": 3.8, "HISS": 4.0, "HSE06, relaxed": 3.9}, "range_in_decades": 0.7, "H's_rate_over_D's": 1.0}}}], "notes": ["The search ended while the defect was still finding lower forms, so few of this one's hops were tried."]}, {"charge": "−1", "start": {"hydrogen_is": "H on metal", "hydrogen": [{"nearest_O_Å": 2.501, "its_metals": "In at 1.88 Å (5 O), In at 1.97 Å (5 O)", "Bader_charge_e": -0.4}]}, "search": "22 relaxations at neighbouring places, 11 NEBs and 22 saddles", "ionising": "It can give electrons to the conduction band, as it becomes a hydroxyl. In r²SCAN the lowest such way found has its top 0.70 eV over the start. That is only an upper bound, and has no rate, since the band lies well over its true edge at this k-point. That way is lower than any hop that was found at this charge, so in r²SCAN it would probably ionise first.", "hops": [{"hop": "H moves among the metals", "saddles_on_the_way": 1, "H_moves_Å": [3.16], "film's_change": {"furthest_move": "O by 1.63 Å", "move_over_0.5_Å": "2 O", "bonds_broken": "2 In–O", "bonds_made": "2 In–O"}, "saddle": {"its_unstable_mode_moves_most": "H", "hydrogen": [{"nearest_O_Å": 2.441, "its_metals": "In at 1.98 Å (5 O), In at 1.99 Å (5 O)", "Bader_charge_e": -0.44}], "atoms_within_3.5_Å_of_the_moving_H_xyz": "H 0.00 0.00 0.00; In 1.33 -0.02 1.47; In -1.49 -1.29 0.30; O -0.49 -1.01 2.17; O -1.35 -0.87 -1.89; O -0.52 2.26 1.13; O 2.22 1.50 0.26; Ga -0.26 0.27 -2.79; O -0.09 -2.84 -0.05; In -1.78 2.16 -0.50; O 1.57 0.17 -2.62; O -0.51 2.07 -2.29; O 2.09 -2.09 1.65", "imaginary_wavenumber_cm⁻¹": 127}, "end": {"hydrogen_is": "H on metal", "hydrogen": [{"nearest_O_Å": 2.462, "its_metals": "In at 1.81 Å (5 O), In at 1.82 Å (6 O)", "Bader_charge_e": -0.42}]}, "end_over_the_start_eV": {"r²SCAN": 0.51, "HSE06": 0.58, "DD-PBE0": 0.58, "HISS": 0.68, "HSE06, relaxed": 0.64}, "barrier_eV": {"r²SCAN": 1.09, "HSE06": 1.22, "DD-PBE0": 1.23, "HISS": 1.46, "HSE06, relaxed": 1.28}, "barrier's_range_across_methods": {"eV": 0.37, "percent_of_their_mean": 29}, "zero-point_change_eV": -0.07, "rates": {"100 °C": {"prefactor_THz": 58.0, "log10_of_the_rate_per_second": {"r²SCAN": -1.0, "HSE06": -2.7, "DD-PBE0": -2.8, "HISS": -6.0, "HSE06, relaxed": -3.5}, "range_in_decades": 5.0, "H's_rate_over_D's": 1.3}, "250 °C": {"prefactor_THz": 41.0, "log10_of_the_rate_per_second": {"r²SCAN": 3.1, "HSE06": 1.9, "DD-PBE0": 1.8, "HISS": -0.5, "HSE06, relaxed": 1.3}, "range_in_decades": 3.5, "H's_rate_over_D's": 1.2}, "400 °C": {"prefactor_THz": 35.0, "log10_of_the_rate_per_second": {"r²SCAN": 5.4, "HSE06": 4.4, "DD-PBE0": 4.4, "HISS": 2.6, "HSE06, relaxed": 4.0}, "range_in_decades": 2.8, "H's_rate_over_D's": 1.2}}}, {"hop": "H moves among the metals", "saddles_on_the_way": 1, "H_moves_Å": [3.67], "film's_change": {"furthest_move": "O by 1.12 Å", "move_over_0.5_Å": "2 O", "bonds_broken": "1 In–O and 1 Ga–O", "bonds_made": "1 In–O"}, "saddle": {"its_unstable_mode_moves_most": "H", "hydrogen": [{"nearest_O_Å": 2.369, "its_metals": "Ga at 1.79 Å (4 O)", "Bader_charge_e": -0.43}], "atoms_within_3.5_Å_of_the_moving_H_xyz": "H 0.00 0.00 0.00; Ga -0.89 0.87 -1.29; O -2.27 0.69 0.07; O 0.85 1.09 -2.00; In 0.68 0.57 2.45; O -1.05 -2.17 1.05; O 1.39 2.10 1.21; In -2.55 -0.72 1.58; O 2.27 -1.79 -1.17; In 2.30 -1.92 0.89; In 2.28 2.15 -0.87; O -1.18 -0.23 3.07; O 1.31 -1.51 2.68; O -1.34 2.76 -1.38; O 3.27 0.03 0.80; In 2.13 -0.41 -2.70", "imaginary_wavenumber_cm⁻¹": 291}, "end": {"hydrogen_is": "H on metal", "hydrogen": [{"nearest_O_Å": 2.571, "its_metals": "Ga at 1.56 Å (3 O)", "Bader_charge_e": -0.4}]}, "end_over_the_start_eV": {"r²SCAN": -0.15, "HSE06": -0.16, "DD-PBE0": -0.17, "HISS": -0.24, "HSE06, relaxed": -0.1}, "barrier_eV": {"r²SCAN": 1.27, "HSE06": 1.36, "DD-PBE0": 1.36, "HISS": 1.51, "HSE06, relaxed": 1.4}, "barrier's_range_across_methods": {"eV": 0.25, "percent_of_their_mean": 18}, "zero-point_change_eV": -0.08, "rates": {"100 °C": {"prefactor_THz": 150.0, "log10_of_the_rate_per_second": {"r²SCAN": -2.9, "HSE06": -4.1, "DD-PBE0": -4.2, "HISS": -6.3, "HSE06, relaxed": -4.7}, "range_in_decades": 3.4, "H's_rate_over_D's": 1.7}, "250 °C": {"prefactor_THz": 100.0, "log10_of_the_rate_per_second": {"r²SCAN": 1.8, "HSE06": 0.9, "DD-PBE0": 0.9, "HISS": -0.6, "HSE06, relaxed": 0.5}, "range_in_decades": 2.4, "H's_rate_over_D's": 1.4}, "400 °C": {"prefactor_THz": 83.0, "log10_of_the_rate_per_second": {"r²SCAN": 4.4, "HSE06": 3.8, "DD-PBE0": 3.7, "HISS": 2.6, "HSE06, relaxed": 3.5}, "range_in_decades": 1.9, "H's_rate_over_D's": 1.3}}}]}], "note_on_the_runs": "A run of rough relaxations has up to four, with the time of all and the steps of the longest.", "run_times": ["rough r²SCAN relaxations of a search, in our DFT code, 14 runs (156 atoms): 153 to 985 s each on 4 vCPUs (AMD EPYC, AMD EPYC 9755, Intel Xeon).", "rough r²SCAN bands, with their saddles and descents, in our DFT code, 71 runs (156 atoms): 272 to 5,941 s each on 4 vCPUs (AMD EPYC, AMD EPYC 9755, Intel Xeon).", "r²SCAN saddle search and single point, in our DFT code, 6 runs (156 atoms): 214 to 794 s each on 8 vCPUs (AMD EPYC, Intel Xeon).", "single points in HSE06, DD-PBE0, HISS, with the search for lower states, in our DFT code, 10 runs (156 atoms): 37 to 59 s each on one H100.", "HSE06 saddle search and single point, in our DFT code, 5 runs (156 atoms): 26 to 37 s each on one H100.", "r²SCAN relaxation and single point, in our DFT code, 5 runs (156 atoms): 138 to 304 s each on 8 vCPUs (AMD EPYC, AMD EPYC 9755, Intel Xeon).", "HSE06 relaxation and single point, in our DFT code, 5 runs (156 atoms): 22 to 24 s each on one H100.", "the whole cell's rough r²SCAN force constants, by finite differences, in our DFT code, 8 runs (156 atoms): 149 to 197 s each on one H100.", "single points in r²SCAN, HSE06, DD-PBE0, HISS, with the search for lower states, in our DFT code, 3 runs (156 atoms): 39 to 40 s each on one H100."]}